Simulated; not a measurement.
{"formula": "TlAlSiO4", "space_group": "Pnma", "property": "point defect", "of": {"defect": "Si on Al's site"}, "method": {"name": "r²SCAN supercell at one k-point, searched from several starting structures in PBEsol, corrected for its size, and set against HSE06's band edges", "program": "VASP 6.6.1, with our DFT code for the band edges and the permittivity, and pydefect 0.10.1 for the correction"}, "notes": ["Charges from +1 to −1 were calculated, in a supercell of 56 atoms whose images lie 9.8 Å apart. There, at one mean-value k-point, away from Γ, VASP relaxed ten defect structures with PBEsol, and then, with r²SCAN, the best at each charge that the defect held. A relaxation stops, often at its first step in the second functional, once it is predicted to gain under 4 meV more in the first or 8 meV in the second, and that gain is counted. One that runs out of steps may have up to 50 meV left. The size correction (after Kumagai and Oba) uses a static permittivity of 10 to 23 by axis.", "The band edges are HSE06's, by our DFT code, 4.8 eV apart. Aligned by the mean electrostatic potential, HSE06's valence-band top lies 0.66 eV below r²SCAN's, and its conduction-band bottom 0.21 eV above r²SCAN's, whose gap is 3.95 eV with the supercell's settings. These values leave out spin–orbit coupling, which narrows the ground state's gap by 0.22 eV. Unless it is said below, a deep level stays put while those edges move, so its depth changes by that edge's shift.", "Only the nearest neighbours are listed, so longer bonds may be left out.", "The remaining notes are on the crystal's structure and ground state.", "The gap in r²SCAN is typically 20 to 30% too narrow, by our tests.", "With spin–orbit coupling a gap in r²SCAN is usually too narrow, so it needn't be nearer the real one than the gap without."], "caution": "Some of these results are doubtful; see the notes after them.", "structure": {"cell": {"a": 8.198, "b": 5.408, "c": 9.51}, "sites": [["Tl", "4c", 0.009, 0.25, 0.1834], ["Al", "4c", 0.3079, 0.25, 0.9124], ["Si", "4c", 0.2087, 0.25, 0.5731], ["O", "4c", 0.0148, 0.25, 0.562], ["O", "4c", 0.269, 0.25, 0.734], ["O", "8d", 0.2146, 0.5075, 0.9932]], "relaxed_in": "r²SCAN", "starting_structure": "a measured one from the Crystallography Open Database"}, "values": {"stable_charges": null, "transition_levels": null, "formation_energy_with_fermi_level_at_valence_band_top_eV": null, "formation_energy_with_fermi_level_in_mid_gap_eV": null}, "ground_state": {"method": "r²SCAN", "program": "our DFT code", "energy_above_hull_meV_per_atom": 0, "magnetic_order": "none"}, "notes_on_the_results": {"notes": ["The defect's levels aren't settled, since at a charge of −1 the whole cell rearranged. Started from the same rearrangement, the perfect supercell gains nothing that matters in PBEsol, so the rearrangement is the defect's own, and reaches too far for this cell.", "The study goes on without counting those runs of the defect, so none of the numbers below is settled. That leaves no calculated state at a charge of −1, though one there may be stable. It may lie far lower, so any formation energy below may be far too high, and any charge beyond those that were calculated is a guess. As the Fermi level rises through the gap, the defect's charge goes from +1 to 0. (+1/0) lies 4.42 eV above the valence-band top and 0.40 eV below the conduction-band bottom: its electron traps itself on a pair of Tl that were 4.16 Å apart. That comes from the closed shell's own orbital, counted from the band edge, which avoids the self-interaction that spreads such a carrier. This level moves with that edge, so HSE06's shift is no part of its depth.", "At a charge of +1, it has 4 O at 1.61 to 1.64 Å, where Al had 4 O at 1.71 to 1.76 Å. At a charge of 0 the defect has the trapped electron. It is shared by two Tl, which close from 4.16 to 3.51 Å and hold 36% and 33% of its orbital.", "Formation energy, not settled: −0.68 eV with the Fermi level in mid-gap (−3.10 eV at the valence-band top and 1.33 eV at the conduction-band bottom), under the conditions of growth that favour the defect most, with chemical potentials, counted from the elements at 0 K, of −2.90 eV for Si and −3.58 eV for Al, in equilibrium with elemental Tl and solid TlAlSi₃O₈ from the Materials Project. Under the conditions that favour it least, it costs 1.50 eV more. Where the energy is below zero, the defect would form until it had moved the Fermi level.", "At a charge of 0 the defect can capture a hole from the valence-band top, which frees 4.42 eV. Its luminescence isn't settled, since its levels aren't, so these numbers are only for information. The atoms then move, by 9.2 amu^½ Å in mass-weighted distance, and give 0.83 eV to phonons, so the emission peaks at 3.59 eV. Of that relaxation, 0.43 eV is the correction for the cell's size, mostly for the ions' polarisation beyond it. The motion and its forces are only those within the cell. By the forces that set off that motion, the phonons' mean energy is 38 meV, and so the Huang–Rhys factor is 22. That makes the band 0.42 eV wide at half its height in the cold, and 0.53 eV at 300 K. The two states' parabolas cross 3.9 eV up, which is the classical barrier to capture without light. Any error in HSE06's gap passes into these energies.", "At a charge of −1 at least one starting structure didn't settle, or rearranged the whole cell, and is left out.", "These further numbers aren't settled. A state at a charge of −1 isn't counted, since the whole cell rearranged. If it is counted, then by r²SCAN's own states, at +1 and −1, without the trapped one, the uncounted state at a charge of −1 misses being stable by 0.94 eV.", "The remaining notes are on the crystal's structure and ground state.", "The crystal's relaxation began in space group P2_1/c with 28 atoms in the primitive cell, and ended within 0.03 Å of the higher symmetry of space group Pnma.", "Learned potentials relaxed some other structures of this formula and put them higher, and DFT didn't calculate them, so one may still be lower."], "on_the_method": {"known_error": "This sort of defect wasn't checked systematically, but donors' levels deeper than 0.1 eV were 0.4 eV from measured ones on average, and anion vacancies' 0.6 eV; formation energies were 0.5 eV off for Schottky and Frenkel pairs, nearly all in halides, and a like calculation of neutral oxygen vacancies was 0.8 eV off."}}, "run_times": {"this_property": ["Our DFT code, r²SCAN single point (28 atoms, 24 k-points): 19 s on 4 vCPUs (Intel Xeon).", "Our DFT code, r²SCAN single point (28 atoms, 90 k-points): 19 s on 16 vCPUs (Intel Xeon).", "Our DFT code, HSE06 single point (28 atoms, 18 k-points): 2.0 min on 16 vCPUs (Intel Xeon).", "Our DFT code, r²SCAN single point with band energies (28 atoms, 54 k-points, bands at 4 k-points): 13 s on 16 vCPUs (Intel Xeon).", "Our DFT code, r²SCAN DFPT Γ-point phonons, permittivity and Born charges with their ground state (28 atoms, 24 k-points, further k-points of its own for the field's response): 62 s on 16 vCPUs (AMD EPYC).", "pydefect, finite-size charge corrections, 13 runs: 2 to 3 s each on 4 vCPUs, summing to 30 s.", "Its runs, timed or not, include those on the perfect crystal, and any on an element, but not those behind its hull of competing phases."]}}